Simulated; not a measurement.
{"material": "P4₂/n Nb₃Si(100) on I4/mmm In(001)", "family": "joints between two conductors", "design": {"substrate": "In", "film": "Nb3Si", "fit": 1}, "method": "One abrupt interface between two stoichiometric slabs in vacuum, at 0 K, with the film strained to the substrate. Indices are on the axes of each space group's standard setting. Each crystal was relaxed beforehand in r²SCAN+rVV10 in VASP. The learned potential PET-MAD ranked its faces and endings, and with D3 chose the arrangement, and but for magnetic metals and some other magnets set the film's thinning and inner displacements and each slab's far face, which DFT holds as they are. r²SCAN+rVV10 in our DFT code (PAW, 480 eV, dipole correction) relaxed up to 6 Å on each side of the interface, and the same atoms of each slab alone, for up to three pairs of endings. The values are those of the pair with the highest work of separation less the cost of its two cuts, which is the potential's less what the bare slabs gain in DFT.", "check_against_measurements": {"summary": "The works were compared with published values for 30 pairs. The 6 pairs of solid elements, whose values rest on estimated surface energies, were 0.27 J/m² off (root mean square), but the 24 of a metal on a carbide, nitride or boride, mostly measured as liquid drops and then raised by 28% (the median by which the solid metals' calculated surface energies exceed their liquids' measured surface tensions), were 1.3 J/m² too high on average, and their differences hardly beat predicting none (1.15 against 1.26 J/m²). The work functions of 41 faces, nearly all of elements, were 0.31 eV off, and 0.11 eV too low on average. Works between other compounds, and the distance, are unchecked. About a fifth of the library was added after this comparison: most of its magnets, ordered alloys and semimetals, every crystal of over 24 atoms, and those with Pr, Nd or a noble gas.", "properties": {"work of separation": {"bar": "missed, with an error in a change of 1.18 J/m², against a bar of 0.45 and 1.44 for predicting no change", "least_change_taken_as_resolved": "1.45 J/m²"}, "contact potential": {"bar": "missed, with an error in a change of 0.41 eV, against a bar of 0.30 and 0.82 for predicting no change", "least_change_taken_as_resolved": "0.45 eV"}}}, "warnings": ["Only those faces of Nb₃Si that have small cells were tried, so it may have one of lower energy.", "Nothing tests how far the two crystals would react in time, or whether this interface could be grown. Other faces, endings or oxygen contents can give very different values."], "caution": "Some of these results are doubtful; see the notes after them.", "substrate": {"formula": "In", "space_group": "I4/mmm", "face": "(001)", "cells_in_the_ending": 1, "outer_planes_before_relaxing": "In, In at 2.4 Å", "bare_work_function_eV": 4.16}, "film": {"formula": "Nb3Si", "space_group": "P4_2/n", "face": "(100)", "cells_in_the_ending": 1, "outer_planes_before_relaxing": "Nb₂, NbSi at 0.8 Å, NbSi at 1.2 Å, Nb₂ at 1.9 Å", "on_the_relaxed_bare_face": "each element's outermost atom lies at a depth of 0.0 Å for Nb and 0.4 Å for Si", "note": "The lattice lengths are the unstrained crystal's, and the bare levels the strained film's.", "bare_work_function_eV": 3.6}, "fit": "2 cells of Nb₃Si(100) on 10 of In(001), with [001] along [130], in 109.4 Å² and 146 atoms; the film is strained by +2.5% and +0.7% in the plane and −1.6% along its normal", "values": {"work_of_separation_J_per_m2": 2.57, "shortest_distance_across_A": 2.69, "contact_potential_eV": -0.56}, "standard_errors": {}, "definitions": {"work_of_separation_J_per_m2": "The energy to part the interface into two relaxed slabs, with the film still strained.", "shortest_distance_across_A": "The shortest distance between an atom of the substrate and one of the film.", "contact_potential_eV": "The film's work function less the substrate's, on the bare faces that join."}, "search": ["the learned potential PET-MAD, with D3's dispersion, relaxed 48 placings of 3 pairs of endings, and has a work of separation of 2.69 J/m² for this one", "Nb₃Si ends, before relaxing and in one cell of its face, in Nb₂, NbSi at 0.8 Å, NbSi at 1.2 Å, Nb₂ at 1.9 Å"], "other_endings": ["in the same DFT with Nb₃Si ending in NbSi, Nb at 0.6 Å, Nb₂ at 1.2 Å, NbSi at 1.9 Å (the cut goes through a plane of Nb₂Si, and leaves it partly filled, with NbSi), which ranks 0.17 J/m² behind: contact potential +0.14 eV and work of separation 2.53 J/m², with a bare work function of 4.30 eV for Nb₃Si and Si–In nearest across (its joined cell's furthest atom, of In, moved 2.48 Å; less sure, for a rearranged joined cell and a slab that may have changed form)", "in the same DFT with Nb₃Si ending in Nb, Nb₂Si at 0.6 Å, Nb₂Si at 1.5 Å, Nb at 2.1 Å, which ranks 0.22 J/m² behind: contact potential −0.22 eV and work of separation 2.35 J/m², with a bare work function of 3.93 eV for Nb₃Si and Si–In nearest across (its joined cell's furthest atom, of In, moved 2.03 Å; less sure, for a rearranged joined cell and a slab that may have changed form)"], "bonding": "shortest distance across 2.69 Å (Si–In, the film's atom first); contacts within 1.17 times their covalent radii and 0.7 Å of both atoms' shortest: Si–In 6.4 per nm² at 2.69–2.81 Å, Nb–In 32.9 per nm² at 2.83–3.49 Å", "structure": {"cell_A": [[3.307, 9.921, 0.0], [-9.921, 3.307, 0.0], [0.0, 0.0, 38.4]], "symbols": "In In In In In In In In In In In In In In In In In In In In In In In In In In In In In In In In In In In In In In In In In In In In In In In In In In Nb Nb Si Nb Nb Si Nb Nb Nb Nb Si Nb Nb Si Nb Nb Nb Nb Si Nb Nb Si Nb Nb Nb Nb Si Nb Nb Si Nb Nb Nb Nb Si Nb Nb Si Nb Nb Nb Nb Si Nb Nb Si Nb Nb Nb Nb Si Nb Nb Si Nb Nb Nb Nb Si Nb Nb Si Nb Nb Nb Nb Si Nb Nb Si Nb Nb Nb Nb Si Nb Nb Si Nb Nb Nb Nb Si Nb Nb Si Nb Nb Nb Nb Si Nb Nb Si Nb Nb", "substrate_atoms": 50, "positions_from_the_learned_potential_A": [[-6.61, 3.31, 6.61], [-4.96, 4.96, 8.96], [-6.61, 3.31, 11.32], [-6.13, 4.2, 14.62], [-7.69, 2.6, 16.65], [-6.61, 6.61, 6.61], [-4.96, 8.26, 8.96], [-6.61, 6.61, 11.32], [-4.76, 6.83, 13.86], [-5.79, 7.38, 16.65], [-6.61, 9.92, 6.61], [-4.96, 11.57, 8.96], [-6.61, 9.92, 11.32], [-4.85, 11.51, 13.4], [-6.68, 9.42, 14.69], [-3.31, 3.31, 6.61], [-1.65, 4.96, 8.96], [-3.31, 3.31, 11.32], [-1.76, 3.63, 13.83], [-4.46, 2.25, 16.82], [-3.31, 6.61, 6.61], [-1.65, 8.26, 8.96], [-3.31, 6.61, 11.32], [-1.86, 8.18, 13.74], [-3.49, 4.97, 15.98], [-3.31, 9.92, 6.61], [-1.65, 11.57, 8.96], [-3.31, 9.92, 11.32], [-1.44, 11.48, 13.64], [-3.58, 9.93, 15.59], [-6.61, 13.23, 6.61], [-8.27, 4.96, 8.96], [0.0, 0.0, 11.32], [-9.35, 4.11, 14.51], [1.64, 7.98, 16.4], [0.0, 3.31, 6.61], [-8.27, 8.26, 8.96], [0.0, 3.31, 11.32], [-8.1, 6.87, 14.19], [-0.19, 3.04, 16.43], [0.0, 6.61, 6.61], [1.65, 8.26, 8.96], [0.0, 6.61, 11.32], [1.41, 8.32, 13.41], [-0.45, 5.96, 15.28], [0.0, 9.92, 6.61], [-1.65, 1.65, 8.96], [0.0, 9.92, 11.32], [-2.33, 0.8, 15.36], [-2.32, 7.79, 16.99], [-8.93, 4.43, 31.79], [0.55, 8.22, 31.08], [-6.59, 11.91, 31.59], [-6.57, 2.32, 31.11], [-6.63, 5.06, 30.56], [-1.12, 10.33, 30.75], [-1.42, 0.61, 30.37], [-3.8, 2.92, 30.03], [-8.47, 2.91, 29.39], [0.6, 2.66, 29.27], [-5.96, 3.43, 28.72], [-2.86, 10.7, 28.72], [0.0, 9.83, 28.36], [-1.86, 2.19, 28.34], [-7.48, 5.31, 27.63], [-0.27, 0.19, 27.49], [-3.97, 3.05, 27.07], [-7.16, 2.56, 26.55], [-1.64, 10.59, 26.42], [-0.4, 3.06, 26.34], [-2.4, 1.13, 25.61], [-6.12, 11.78, 25.53], [-3.91, 9.9, 25.4], [-8.75, 4.43, 24.93], [-0.91, 8.99, 24.44], [-5.19, 2.16, 24.31], [-0.91, 2.09, 23.73], [2.16, 9.31, 23.66], [-4.88, 11.63, 23.28], [-6.76, 4.01, 23.21], [-3.3, 1.53, 22.62], [-2.62, 9.55, 22.49], [-9.0, 4.52, 22.02], [0.32, 8.46, 21.49], [-6.7, 11.98, 21.45], [-6.16, 2.38, 21.31], [-6.59, 5.14, 20.61], [-1.08, 10.41, 20.5], [-1.51, 0.67, 20.42], [-3.8, 3.02, 19.87], [-8.49, 2.92, 19.51], [0.56, 2.71, 19.3], [-6.05, 3.49, 18.75], [-2.92, 10.66, 18.66], [0.1, 9.88, 18.26], [-1.88, 2.29, 18.39], [-7.54, 5.34, 17.57], [-0.33, 0.3, 17.62], [-7.27, 9.4, 31.79], [-1.11, 3.26, 31.08], [-8.25, 6.95, 31.59], [-4.92, 7.28, 31.11], [-4.97, 10.02, 30.56], [-2.78, 5.37, 30.75], [0.24, 5.57, 30.37], [-2.14, 7.88, 30.03], [-6.81, 7.87, 29.39], [2.25, 7.62, 29.27], [-4.3, 8.39, 28.72], [-4.52, 5.74, 28.72], [-1.65, 4.87, 28.36], [-0.21, 7.15, 28.34], [-5.82, 10.27, 27.63], [1.38, 5.15, 27.49], [-2.31, 8.01, 27.07], [-5.51, 7.52, 26.55], [-3.29, 5.63, 26.42], [1.25, 8.02, 26.34], [-0.75, 6.09, 25.61], [-7.78, 6.82, 25.53], [-5.57, 4.94, 25.4], [-7.1, 9.39, 24.93], [-2.56, 4.03, 24.44], [-3.54, 7.12, 24.31], [0.74, 7.05, 23.73], [0.5, 4.35, 23.66], [-6.53, 6.67, 23.28], [-5.1, 8.97, 23.21], [-1.64, 6.48, 22.64], [-4.27, 4.58, 22.48], [-7.34, 9.48, 22.02], [-1.33, 3.49, 21.49], [-8.34, 7.02, 21.44], [-4.49, 7.32, 21.33], [-4.93, 10.1, 20.62], [-2.7, 5.44, 20.53], [0.18, 5.61, 20.43], [-2.1, 7.97, 19.91], [-6.84, 7.87, 19.46], [2.26, 7.65, 19.32], [-4.37, 8.4, 18.82], [-4.51, 5.71, 18.73], [-1.57, 4.97, 18.26], [-0.1, 7.19, 18.42], [-5.82, 10.22, 17.62], [1.43, 5.21, 17.48]], "relaxed_positions_A": [[-6.61, 3.31, 6.61], [-4.96, 4.96, 8.96], [-6.61, 3.31, 11.32], [-6.15, 4.15, 14.5], [-7.69, 2.59, 16.69], [-6.61, 6.61, 6.61], [-4.96, 8.26, 8.96], [-6.61, 6.61, 11.32], [-4.8, 6.88, 13.84], [-5.84, 7.35, 16.7], [-6.61, 9.92, 6.61], [-4.96, 11.57, 8.96], [-6.61, 9.92, 11.32], [-4.83, 11.48, 13.42], [-6.67, 9.37, 14.74], [-3.31, 3.31, 6.61], [-1.65, 4.96, 8.96], [-3.31, 3.31, 11.32], [-1.79, 3.64, 13.84], [-4.44, 2.37, 16.9], [-3.31, 6.61, 6.61], [-1.65, 8.26, 8.96], [-3.31, 6.61, 11.32], [-1.82, 8.14, 13.74], [-3.53, 5.06, 15.92], [-3.31, 9.92, 6.61], [-1.65, 11.57, 8.96], [-3.31, 9.92, 11.32], [-1.4, 11.41, 13.65], [-3.55, 9.91, 15.64], [-6.61, 13.23, 6.61], [-8.27, 4.96, 8.96], [0.0, 0.0, 11.32], [-9.33, 4.1, 14.6], [1.62, 7.98, 16.4], [0.0, 3.31, 6.61], [-8.27, 8.26, 8.96], [0.0, 3.31, 11.32], [-8.19, 6.88, 14.06], [-0.16, 3.04, 16.46], [0.0, 6.61, 6.61], [1.65, 8.26, 8.96], [0.0, 6.61, 11.32], [1.49, 8.34, 13.4], [-0.45, 5.93, 15.35], [0.0, 9.92, 6.61], [-1.65, 1.65, 8.96], [0.0, 9.92, 11.32], [-2.35, 0.84, 15.42], [-2.32, 7.78, 17.04], [-8.93, 4.44, 31.84], [0.54, 8.23, 31.13], [-6.59, 11.92, 31.64], [-6.57, 2.33, 31.16], [-6.63, 5.07, 30.61], [-1.13, 10.34, 30.8], [-1.42, 0.62, 30.41], [-3.8, 2.93, 30.08], [-8.47, 2.91, 29.43], [0.6, 2.67, 29.32], [-5.96, 3.43, 28.77], [-2.87, 10.71, 28.77], [0.0, 9.84, 28.41], [-1.87, 2.2, 28.38], [-7.48, 5.32, 27.68], [-0.28, 0.2, 27.54], [-3.97, 3.06, 27.12], [-7.16, 2.56, 26.6], [-1.64, 10.6, 26.47], [-0.4, 3.07, 26.39], [-2.4, 1.14, 25.66], [-6.13, 11.79, 25.58], [-3.91, 9.91, 25.45], [-8.75, 4.43, 24.98], [-0.91, 9.0, 24.49], [-5.19, 2.17, 24.36], [-0.92, 2.1, 23.78], [2.15, 9.32, 23.71], [-4.88, 11.64, 23.33], [-6.76, 4.02, 23.26], [-3.3, 1.53, 22.67], [-2.62, 9.56, 22.53], [-9.0, 4.51, 22.06], [0.31, 8.45, 21.54], [-6.71, 11.97, 21.5], [-6.14, 2.37, 21.38], [-6.58, 5.14, 20.66], [-1.06, 10.42, 20.54], [-1.5, 0.67, 20.47], [-3.8, 3.01, 19.93], [-8.5, 2.92, 19.57], [0.55, 2.69, 19.36], [-6.07, 3.46, 18.81], [-2.92, 10.66, 18.73], [0.06, 9.88, 18.28], [-1.88, 2.29, 18.44], [-7.55, 5.32, 17.7], [-0.36, 0.28, 17.68], [-7.28, 9.4, 31.84], [-1.11, 3.27, 31.13], [-8.25, 6.96, 31.64], [-4.92, 7.29, 31.16], [-4.97, 10.03, 30.61], [-2.78, 5.37, 30.8], [0.24, 5.58, 30.41], [-2.14, 7.89, 30.08], [-6.81, 7.88, 29.43], [2.25, 7.63, 29.32], [-4.3, 8.4, 28.77], [-4.52, 5.75, 28.77], [-1.65, 4.88, 28.41], [-0.21, 7.16, 28.38], [-5.82, 10.28, 27.68], [1.38, 5.16, 27.54], [-2.31, 8.02, 27.12], [-5.51, 7.52, 26.6], [-3.29, 5.64, 26.47], [1.25, 8.03, 26.39], [-0.75, 6.1, 25.66], [-7.78, 6.83, 25.58], [-5.57, 4.95, 25.45], [-7.1, 9.39, 24.98], [-2.56, 4.04, 24.49], [-3.54, 7.13, 24.36], [0.74, 7.06, 23.78], [0.5, 4.36, 23.71], [-6.54, 6.68, 23.33], [-5.11, 8.98, 23.26], [-1.64, 6.48, 22.68], [-4.27, 4.59, 22.52], [-7.35, 9.47, 22.06], [-1.34, 3.48, 21.53], [-8.36, 7.01, 21.49], [-4.47, 7.33, 21.39], [-4.92, 10.09, 20.66], [-2.69, 5.45, 20.57], [0.17, 5.62, 20.46], [-2.12, 7.96, 19.96], [-6.85, 7.89, 19.53], [2.25, 7.65, 19.35], [-4.38, 8.38, 18.85], [-4.52, 5.69, 18.77], [-1.6, 4.97, 18.28], [-0.12, 7.21, 18.47], [-5.83, 10.22, 17.67], [1.4, 5.22, 17.57]], "largest_force_eV_per_A": 0.049}, "notes_on_the_results": {"warnings": ["The joined cell has rearranged, moving an atom of In in In by 3.3 Å, and another search could end elsewhere.", "The calculated cell of In differs in shape from its measured one by over 5%, so the fit and the strains may not be the real crystal's.", "In the joined cell, through much of the slab of In, some distances between neighbours have changed by about 0.5 Å beyond any strain, so it may no longer have the structure that is named."]}, "run_times": ["structure search with the learned potential PET-MAD and D3 (146 atoms): 351 s on 16 vCPUs (AMD EPYC).", "r²SCAN+rVV10 relaxation of a slab in our DFT code, 7 runs (50 to 146 atoms): 22 to 700 s each on 16 vCPUs (Intel Xeon).", "r²SCAN+rVV10 single point of a slab in our DFT code, 3 runs (146 atoms): 146 to 189 s each on 60 vCPUs (AMD EPYC).", "r²SCAN+rVV10 single point of a slab in our DFT code, 4 runs (50 to 96 atoms): 64 to 254 s each on 16 vCPUs (Intel Xeon)."]}